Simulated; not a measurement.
{"formula": "Ti2Ru3Sb2", "space_group": "R3m", "property": "band gap", "method": {"name": "HSE06, without phonons or spin–orbit coupling, but for the values that name the coupling", "program": "dft"}, "notes": ["The change that spin–orbit coupling makes to the gap is from HSE06 made self-consistent with it.", "Coordinates of k are in the reciprocal axes of the conventional cell."], "structure": {"cell": {"a": 4.375, "c": 21.272}, "sites": [["Ti", "3a", 0, 0, 0], ["Ti", "3a", 0, 0, 0.4925], ["Ru", "3a", 0, 0, 0.1241], ["Ru", "3a", 0, 0, 0.6186], ["Ru", "3a", 0, 0, 0.8724], ["Sb", "3a", 0, 0, 0.2528], ["Sb", "3a", 0, 0, 0.7426]], "relaxed_in": "r²SCAN", "starting_structure": "a calculated one from the Open Quantum Materials Database"}, "values": {"band_gap_eV": 1.1, "gap_type": "indirect", "valence_top_at": "Γ", "conduction_bottom_at": "zone-boundary point k = (0, 0.5, 1)", "least_direct_gap_eV": 1.42, "least_direct_gap_at": "Γ", "band_gap_with_spin_orbit_eV": 1.1, "least_direct_gap_with_spin_orbit_eV": 1.4}, "ground_state": {"method": "r²SCAN", "program": "dft", "energy_above_hull_meV_per_atom": 0, "band_gap_eV": 0.55, "band_gap_with_spin_orbit_eV": 0.54, "magnetic_order": "none"}, "notes_on_the_results": {"on_the_method": {"known_error": "In our tests on 13 compounds of Ru, Rh or Os without moments, to which it gave under 2.3 eV, HSE06's gap was always wider than the measured one, by 0.35 eV on average."}}, "run_times": {"this_property": ["HSE06 single point with band energies (7 atoms, 108 k-points, bands at 3 k-points): 37 s on 16 vCPUs (AMD EPYC).", "HSE06 single point (7 atoms, 32 k-points): 9 s on 16 vCPUs (AMD EPYC).", "HSE06+SOC single point (7 atoms, 32 k-points): 45 s on 16 vCPUs (AMD EPYC).", "Together these used 24 vCPU-minutes."]}}